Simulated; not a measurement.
{"material": "amorphous SiO₂/largely crystalline HfO₂ with an oxide layer of 75% Be and 25% Th", "family": "dipole layers between amorphous silica and largely crystalline hafnia", "design": {"dopant": "Be", "codopant": "Th", "share": 25}, "added_cations_1e14_per_cm2": {"Be": 5.44, "Th": 1.81}, "method": "Learned potentials made this structure. NEP89 quenched the two films, and PET-MAD relaxed them, and then, with every mass set to 25 u, melted the middle of the stack at 5000 K, held it at 3200 K for 4.5 ps, cooled it to 1400 K in 9 ps and then to 100 K, and relaxed it. r²SCAN at 500 eV (PAW, Γ point, dipole correction) then relaxed it for up to 12 steps, towards 0.12 eV/Å. Atoms tagged 0 stayed where the potentials put them, and those tagged 2 moved as one body. The undoped stacks' and crystalline oxides' values were calculated beforehand in the DFT code, with the same PAW files. A threshold shift is the vacuum step of a blank, which is the same stack with a layer of HfO₂, less this stack's.", "check_against_measurements": "This method missed its check: for six elements, differences between mean shifts were 0.32 V off, where 0.25 was allowed and predicting no change gives 0.44. That supports a large change's direction, and not its size. The other quantities are unchecked. No measured shift was compared for Be. No measured shift was compared for Th.", "limits": "There is no silicon channel, gate metal or fixed charge, and the layer was put at the interface by hand. The potentials have no explicit long-range electrostatics. PET-MAD's energies favour large dipoles more than r²SCAN's do, so it probably exaggerates differences between layers. The slab's free faces can set its gap. The melt's height is fixed by an assumed volume for each oxide, which the added thickness mostly repeats.", "note": "This is one small glass. Its step scatters from glass to glass by 0.6 to 1.2 V, depending on the layer, so only the mean of many is a prediction. A state's shares are as the DFT code divides it among the atoms, and another division would give other shares.", "zero_of_the_shifts": "The blank only adds HfO₂ to HfO₂, which should shift nothing, yet its vacuum step lies 0.26 ± 0.05 V from that of the stack with no layer, for an unknown cause. So the zero of these shifts is unsure by about that much, and those from the blank were mostly more negative than the measured ones. This layer's mean shift is negative from the blank and positive from the stack with no layer, so the calculation doesn't show which way it moves a threshold.", "threshold_shift_of_all_cells_V": {"mean": -0.109, "standard_error": 0.065, "cells": 127, "mean_from_the_stack_with_no_layer": 0.157}, "r2SCAN": {"vacuum_step_hafnia_less_silica_eV": -1.46, "slab_gap_eV": 3.868, "highest_filled_state_shares": {"Si": 0.0, "O": 0.94, "Hf": 0.04, "Th": 0.02, "Be": 0.0}, "lowest_empty_state_shares": {"Si": 0.0, "O": 0.39, "Hf": 0.61, "Th": 0.0, "Be": 0.0}, "threshold_shift_V": 0.042, "largest_force_left_eV_per_angstrom": 0.071, "dopants": {"Be": {"effective_coordination_number": 3.02, "oxygen_bond_angstrom": 1.561, "share_of_its_oxygens_on_Si": 0.61, "share_of_its_oxygens_on_Hf": 0.5}, "Th": {"effective_coordination_number": 5.37, "oxygen_bond_angstrom": 2.335, "share_of_its_oxygens_on_Si": 0.58, "share_of_its_oxygens_on_Hf": 0.5}}, "Si_O_Si_bridges": 38, "oxygens_on_one_Si": 20, "O_O_bonds": 0}, "structure_from_the_learned_potentials": {"cell_angstrom": [10.5, 10.5, 28.0], "elements": "Si O O Si Si Si Si O O Si Si O Si O O O O O O Si O O Si O O O O Si O Si O Si O O O O O O Si O O O Si O Si O Si Si O Si O Si Si O O Si O O O O O O O Si O Si O O O O O O O O O Hf Hf Hf O O O Hf O Hf O Hf O Hf Hf Hf O O O Hf O O Hf Hf O O Hf Hf O O O Hf O O Hf O O Hf O O O O O Hf Hf O O Hf O O Hf O O Hf Hf O O O O O O O O O O O Hf O O O O Th Be O O O O O O Th Be Be O Be O Be O Be", "tags": "000110000011010101110110011001011111011101001111100011011110010010101010121212222212222122112112112121211122111211212122112212222111211211211122111111111111111111", "positions_angstrom": [[0.76, 0.581, 5.811], [4.452, 4.374, 7.977], [8.65, 3.185, 6.7], [2.412, 4.453, 14.508], [9.184, 4.422, 10.505], [4.683, 7.5, 6.511], [5.706, 1.906, 5.904], [0.191, 9.733, 6.518], [2.17, 0.05, 5.159], [8.631, 1.666, 6.111], [6.258, 8.815, 9.731], [4.798, 8.448, 10.37], [9.533, 9.768, 7.66], [1.251, 5.179, 15.445], [4.379, 6.017, 5.898], [8.266, 3.158, 11.111], [1.183, 1.844, 6.737], [1.622, 1.895, 10.808], [8.528, 5.75, 11.067], [8.142, 9.655, 12.091], [5.341, 3.475, 5.639], [5.856, 10.06, 8.794], [6.634, 3.257, 11.442], [3.704, 10.429, 7.414], [3.813, 7.754, 7.867], [4.745, 10.185, 12.79], [9.666, 7.993, 10.375], [9.352, 4.511, 7.304], [2.787, 3.875, 6.0], [0.18, 6.433, 15.524], [4.206, 8.718, 5.52], [8.936, 0.093, 15.8], [10.345, 10.054, 9.064], [10.076, 10.095, 16.939], [9.576, 1.238, 14.852], [7.382, 0.13, 13.117], [7.197, 1.58, 5.361], [7.201, 9.485, 10.816], [4.666, 4.507, 9.572], [6.084, 3.926, 10.063], [8.646, 0.603, 7.354], [1.036, 7.805, 15.343], [1.56, 3.396, 6.948], [2.054, 3.38, 8.493], [3.842, 7.42, 9.479], [3.324, 3.126, 14.779], [2.003, 7.758, 11.676], [2.671, 2.577, 9.779], [2.376, 7.435, 10.089], [7.62, 7.162, 7.659], [9.89, 1.242, 5.118], [4.726, 0.668, 8.444], [5.89, 0.8, 12.882], [3.514, 3.782, 10.469], [8.622, 8.436, 7.656], [10.407, 9.371, 10.529], [6.928, 7.434, 9.147], [3.796, 1.422, 9.495], [4.667, 6.811, 17.146], [9.582, 4.357, 8.9], [0.354, 4.46, 6.669], [1.256, 9.234, 11.423], [4.675, 0.869, 5.184], [4.265, 4.461, 6.353], [9.539, 10.411, 11.601], [3.661, 10.243, 5.789], [4.584, 6.06, 9.858], [8.454, 5.859, 7.075], [3.3, 7.917, 12.596], [5.608, 1.663, 7.521], [6.072, 1.73, 11.56], [6.298, 7.531, 6.772], [2.417, 4.607, 18.571], [6.544, 1.584, 22.88], [5.164, 10.102, 17.253], [5.105, 1.583, 21.354], [1.072, 8.63, 17.145], [10.361, 5.078, 21.35], [6.218, 10.332, 21.067], [8.988, 5.077, 22.818], [3.692, 6.838, 20.874], [10.356, 1.582, 21.351], [2.331, 10.113, 17.284], [5.103, 8.584, 21.36], [3.69, 10.336, 20.871], [7.691, 10.331, 22.452], [8.95, 3.323, 20.866], [6.415, 4.877, 17.202], [7.694, 6.831, 22.452], [7.694, 3.328, 22.45], [6.909, 3.26, 15.916], [9.825, 4.877, 19.19], [3.732, 8.588, 22.832], [3.991, 3.186, 18.535], [6.314, 5.67, 15.223], [8.944, 6.833, 20.867], [3.784, 0.14, 18.611], [6.026, 8.4, 17.711], [1.292, 8.583, 22.879], [7.683, 3.441, 18.225], [2.441, 6.833, 22.456], [5.35, 3.781, 14.636], [6.227, 3.331, 21.059], [10.008, 1.711, 19.22], [4.665, 8.506, 19.246], [0.931, 3.1, 18.467], [0.977, 3.33, 21.059], [6.549, 5.079, 22.88], [9.073, 10.403, 18.718], [10.196, 6.738, 17.11], [1.031, 6.577, 12.181], [2.443, 3.331, 22.453], [5.782, 7.719, 13.342], [2.347, 1.893, 19.027], [0.97, 6.833, 21.066], [2.026, 7.51, 18.393], [0.968, 10.334, 21.065], [3.543, 6.43, 18.763], [2.439, 10.334, 22.456], [8.984, 8.583, 22.822], [8.041, 0.879, 17.015], [9.095, 6.911, 18.737], [3.734, 1.583, 22.828], [3.699, 3.329, 20.87], [4.587, 7.23, 14.917], [6.219, 6.834, 21.068], [1.297, 5.08, 22.879], [10.355, 8.584, 21.352], [5.11, 5.08, 21.355], [3.698, 5.462, 14.348], [5.102, 4.961, 19.193], [10.241, 8.69, 19.132], [8.94, 10.334, 20.865], [7.356, 6.495, 17.991], [5.061, 1.613, 19.31], [6.544, 8.582, 22.882], [0.671, 2.566, 16.664], [9.284, 6.312, 14.728], [1.291, 1.586, 22.88], [7.768, 8.889, 18.635], [7.629, 7.482, 14.438], [5.478, 1.683, 14.193], [3.737, 5.082, 22.824], [8.984, 1.578, 22.825], [3.625, 8.879, 15.205], [3.6, 0.548, 15.265], [8.967, 7.142, 11.375], [1.462, 1.303, 14.263], [8.499, 9.22, 15.123], [4.669, 4.098, 16.817], [6.312, 8.154, 15.772], [1.518, 4.048, 13.187], [6.181, 3.995, 12.802], [0.35, 2.003, 12.511], [0.474, 1.704, 15.449], [7.563, 2.411, 17.006], [0.064, 4.101, 11.315], [4.669, 8.63, 12.529], [8.438, 8.126, 12.605], [0.923, 5.085, 12.167], [3.844, 1.71, 17.093], [8.691, 3.714, 19.343]]}, "structure_after_r2SCAN": {"cell_angstrom": [10.5, 10.5, 28.0], "elements": "Si O O Si Si Si Si O O Si Si O Si O O O O O O Si O O Si O O O O Si O Si O Si O O O O O O Si O O O Si O Si O Si Si O Si O Si Si O O Si O O O O O O O Si O Si O O O O O O O O O Hf Hf Hf O O O Hf O Hf O Hf O Hf Hf Hf O O O Hf O O Hf Hf O O Hf Hf O O O Hf O O Hf O O Hf O O O O O Hf Hf O O Hf O O Hf O O Hf Hf O O O O O O O O O O O Hf O O O O Th Be O O O O O O Th Be Be O Be O Be O Be", "tags": "000110000011010101110110011001011111011101001111100011011110010010101010121212222212222122112112112121211122111211212122112212222111211211211122111111111111111111", "positions_angstrom": [[0.76, 0.581, 5.811], [4.452, 4.374, 7.977], [8.65, 3.185, 6.7], [2.417, 4.429, 14.404], [9.181, 4.423, 10.484], [4.683, 7.5, 6.511], [5.706, 1.906, 5.904], [0.191, 9.733, 6.518], [2.17, 0.05, 5.159], [8.631, 1.666, 6.111], [6.292, 8.814, 9.707], [4.843, 8.42, 10.394], [9.533, 9.768, 7.66], [1.271, 5.207, 15.32], [4.379, 6.017, 5.898], [8.303, 3.122, 11.067], [1.183, 1.844, 6.737], [1.62, 1.885, 10.764], [8.493, 5.735, 11.031], [8.187, 9.64, 12.032], [5.341, 3.475, 5.639], [5.83, 10.027, 8.771], [6.666, 3.209, 11.328], [3.704, 10.429, 7.414], [3.813, 7.754, 7.867], [4.806, 10.116, 12.609], [9.765, 7.916, 10.318], [9.352, 4.511, 7.304], [2.787, 3.875, 6.0], [0.158, 6.434, 15.303], [4.206, 8.718, 5.52], [8.913, 0.087, 15.588], [10.366, 10.034, 9.053], [10.103, 10.143, 16.695], [9.544, 1.253, 14.65], [7.408, 0.134, 13.023], [7.197, 1.58, 5.361], [7.286, 9.51, 10.719], [4.704, 4.49, 9.556], [6.137, 3.88, 9.947], [8.646, 0.603, 7.354], [0.969, 7.821, 15.073], [1.56, 3.396, 6.948], [2.054, 3.38, 8.493], [3.885, 7.381, 9.469], [3.326, 3.098, 14.641], [2.043, 7.695, 11.664], [2.681, 2.578, 9.773], [2.426, 7.359, 10.083], [7.62, 7.162, 7.659], [9.89, 1.242, 5.118], [4.726, 0.668, 8.444], [5.906, 0.762, 12.737], [3.553, 3.772, 10.459], [8.622, 8.436, 7.656], [10.47, 9.311, 10.498], [6.937, 7.42, 9.144], [3.808, 1.421, 9.498], [4.672, 6.831, 16.904], [9.582, 4.357, 8.9], [0.354, 4.46, 6.669], [1.326, 9.174, 11.386], [4.675, 0.869, 5.184], [4.265, 4.461, 6.353], [9.606, 10.348, 11.563], [3.661, 10.243, 5.789], [4.666, 6.047, 9.849], [8.454, 5.859, 7.075], [3.376, 7.845, 12.549], [5.608, 1.663, 7.521], [6.107, 1.683, 11.413], [6.298, 7.531, 6.772], [2.433, 4.638, 18.327], [6.544, 1.621, 22.641], [5.137, 10.136, 17.012], [5.106, 1.62, 21.115], [1.094, 8.652, 16.874], [10.362, 5.115, 21.111], [6.219, 10.369, 20.828], [8.989, 5.114, 22.579], [3.693, 6.875, 20.636], [10.356, 1.619, 21.112], [2.311, 10.162, 17.107], [5.104, 8.621, 21.121], [3.691, 10.373, 20.633], [7.692, 10.368, 22.213], [8.951, 3.36, 20.628], [6.433, 4.911, 16.988], [7.694, 6.867, 22.213], [7.695, 3.364, 22.211], [6.926, 3.274, 15.692], [9.85, 4.912, 18.956], [3.733, 8.625, 22.593], [3.998, 3.211, 18.313], [6.325, 5.696, 15.018], [8.944, 6.87, 20.628], [3.784, 0.17, 18.398], [6.008, 8.435, 17.446], [1.292, 8.62, 22.64], [7.723, 3.484, 17.99], [2.442, 6.87, 22.218], [5.341, 3.764, 14.468], [6.228, 3.368, 20.82], [10.002, 1.758, 18.988], [4.667, 8.539, 19.006], [0.938, 3.148, 18.248], [0.978, 3.367, 20.82], [6.55, 5.116, 22.641], [9.081, 10.439, 18.479], [10.171, 6.784, 16.875], [1.078, 6.534, 12.188], [2.444, 3.367, 22.214], [5.833, 7.667, 13.089], [2.348, 1.938, 18.818], [0.971, 6.869, 20.827], [2.019, 7.509, 18.121], [0.969, 10.37, 20.827], [3.55, 6.464, 18.512], [2.44, 10.371, 22.217], [8.985, 8.619, 22.583], [8.039, 0.905, 16.795], [9.086, 6.98, 18.496], [3.735, 1.62, 22.589], [3.7, 3.366, 20.632], [4.521, 7.275, 14.628], [6.22, 6.87, 20.829], [1.298, 5.117, 22.64], [10.356, 8.62, 21.113], [5.111, 5.117, 21.116], [3.694, 5.434, 14.192], [5.114, 5.0, 18.959], [10.257, 8.737, 18.881], [8.941, 10.37, 20.626], [7.36, 6.546, 17.735], [5.076, 1.64, 19.083], [6.545, 8.619, 22.643], [0.65, 2.589, 16.458], [9.273, 6.236, 14.513], [1.292, 1.623, 22.642], [7.774, 8.927, 18.362], [7.578, 7.412, 14.269], [5.452, 1.667, 14.012], [3.738, 5.118, 22.585], [8.985, 1.614, 22.586], [3.507, 8.845, 15.089], [3.582, 0.545, 15.094], [8.966, 7.125, 11.298], [1.451, 1.238, 14.158], [8.495, 9.189, 14.965], [4.697, 4.118, 16.6], [6.24, 8.221, 15.497], [1.505, 3.998, 13.116], [6.189, 3.977, 12.65], [0.291, 2.014, 12.441], [0.454, 1.647, 15.309], [7.595, 2.449, 16.785], [0.067, 4.119, 11.262], [4.747, 8.565, 12.232], [8.464, 8.104, 12.498], [0.934, 5.051, 12.125], [3.84, 1.738, 16.898], [8.738, 3.738, 19.099]]}, "run_times": ["melt and quench of 2 cells with the learned potential PET-MAD, 64 runs (162 atoms): 2,350 to 7,315 s each on 4 vCPUs (AMD EPYC, Intel Xeon).", "r²SCAN relaxation, 128 runs (162 atoms): 141 to 1,270 s each on 16 vCPUs (AMD EPYC, Intel Xeon).", "HSE06 single point, 4 runs (162 atoms): 645 to 1,052 s each on 16 vCPUs (AMD EPYC, Intel Xeon)."]}